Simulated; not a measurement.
{"formula": "SrGe(PO4)2", "space_group": "C2/c", "property": "large polarons", "method": {"name": "r²SCAN, by Fröhlich's model and Feynman's solution of it, from the band masses, the Born charges and the vibrations at Γ", "program": "dft", "known_error": "In our tests on six simple semiconductors and halides, the electrons' coupling lay within 20% of the value that follows from measurements in five (listed by Devreese, arXiv:cond-mat/0004497) and was half of it in CuCl (whose measured phonon we took from memory), and holes, edges of d or f bands and compounds of Pb, Bi or Po weren't tested."}, "notes": ["Masses are in electron masses, at the polar phonons' energy from each band edge, and α is the Fröhlich coupling. The model leaves out short-range forces, which can trap a carrier whatever its α.", "Here k is in the reciprocal vectors of the cell that is given.", "The remaining notes are on the crystal's structure and ground state.", "The gap in r²SCAN is typically 20 to 30% too narrow, by our tests."], "caution": "Some of these results are doubtful; see the notes after them.", "structure": {"cell": {"a": 16.241, "b": 5.077, "c": 7.898, "beta": 115.28}, "sites": [["Sr", "4e", 0, 0.6979, 0.25], ["Ge", "4c", 0.25, 0.25, 0], ["P", "8f", 0.1473, 0.2411, 0.263], ["O", "8f", 0.0524, 0.2731, 0.1097], ["O", "8f", 0.1505, 0.0219, 0.8683], ["O", "8f", 0.1645, 0.4723, 0.404], ["O", "8f", 0.2252, 0.2345, 0.2043]], "relaxed_in": "r²SCAN", "starting_structure": "a measured one from the Crystallography Open Database"}, "values": {"electron_frohlich_coupling": 2.97, "electron_polaron_binding_meV": 191, "electron_polaron_mass_m_e": 1.2, "hole_frohlich_coupling": 5.65, "hole_polaron_binding_meV": null, "hole_polaron_mass_m_e": null, "mean_longitudinal_polar_phonon_meV": 62}, "ground_state": {"method": "r²SCAN", "program": "dft", "energy_above_hull_meV_per_atom": 0, "magnetic_order": "none"}, "notes_on_the_results": {"notes": ["ε∞ is 2.79 and ε₀ is 8.05, and 1/ε∞ − 1/ε₀, as a mean over directions, is 0.233. The longitudinal polar modes that screen most lie between 23 and 148 meV. One mean stands for them only roughly.", "Electrons, at Γ: the conductivity mass is 0.64, and α uses ⟨√m⟩² = 0.66. Summed over the polar modes, α is 2.97, and with a mean phonon of 62 meV the length √(ħ/2mω) is 9.7 Å. The polaron is bound by 191 meV, and its mass is 1.2.", "Holes, at the zone-boundary point k = (1, 0, 0): the conductivity mass is 2.1, and α uses ⟨√m⟩² = 2.4. Summed over the polar modes, α is 5.65, and with a mean phonon of 62 meV the length √(ħ/2mω) is 5.1 Å. The polaron is bound by 386 meV, and its mass is 22. With the band's anisotropy, the coupling is taken to add to the polaron's mass as α = 6.56 would in a round band. By direction and band, the masses run from about 1.3 to 7.0 or more, so one mass stands for them only roughly. The polaron's binding and mass count as no value, since so strongly coupled a carrier may well trap itself and hop, which a large polaron's model doesn't describe."]}, "run_times": {"this_property": ["r²SCAN DFPT Γ-point phonons, permittivity and Born charges with their ground state (24 atoms, 36 k-points, further k-points of its own for the field's response): 62 s on 16 vCPUs (AMD EPYC).", "r²SCAN single point with band energies, 2 runs (24 atoms, 36 k-points, bands at 105 k-points): 17 to 18 s each on 16 vCPUs (AMD EPYC).", "Together these used 26 vCPU-minutes."]}}